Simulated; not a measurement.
{"material": "Ni(001) on Sb₂O₃(100) (valentinite structure)", "family": "metal films on oxides and halides", "design": {"metal": "Ni(001)", "substrate": "Sb2O3(100)"}, "interface": "Ni(001) on Sb₂O₃(100) (valentinite structure)", "metal_structure": "fcc", "model": "A clean film on a clean face, at 0 K. It is strained to a common cell with at least six of its atoms to a layer, and never to a smaller one or a multiple of that, even where the two lattices match, so it usually meets the face at many different sites. The work of adhesion is the work to part them, or twice the metal's surface energy if that is less. The contact angle follows from it by the Young–Dupré equation.", "method": "r²SCAN+rVV10 with PAW at 450 eV, in the DFT code. The learned potential PET-MAD searched for the face's reconstruction and the film's placing, and DFT relaxed the lowest that it found, with the ceramic's lower half held and the film's outer layers rigid. There is no dipole correction. Each material's crystal and surface energy, and an insulator's band edges, were calculated once beforehand, and aren't among this design's timed runs.", "check_against_measurements": {"summary": "The work of adhesion was compared with published wetting, mostly read at second hand (Harding 1970, Ogino 1973, Li 1992, Gladkikh 2015, and others). Nearly all is of liquid drops, whose works were divided by 0.78, the median ratio of the liquids' measured tensions to the calculated surface energies. On 46 pairs, changes were 0.73 J/m² off, against 0.84 for predicting none, but changes of substrate alone were no better than predicting none, and Fe, Co and Ni on silica came out about 1 J/m² too low. So the least change is supported only for a change of metal. A single contact angle, fitted to all pairs, does better, at 0.60. Pairs that reacted in the laboratory were left out, though some are allowed here, such as Ti on MgO. The angle was not scored, and the height and the barrier are unchecked. Three pairs that were found later, on Y₂O₃ and BaTiO₃, were missed by 0.4 to 0.6 J/m², and leave those figures nearly as they are. Only 16 of the listed crystals were compared, so the rest are unchecked, as are films of Sb, Bi and compounds.", "properties": {"work of adhesion": {"bar": "missed, with an error in a change of 0.73 J/m² where at most 0.45 was allowed, and 73% of signs right where 80% were needed", "least_change_taken_as_resolved": "0.8 J/m²"}}, "failed": {"a work of adhesion's change between two substrates": "an error in a change of 0.68 J/m², against a bar of 0.45 and 0.60 for predicting no change"}}, "known_limit": "The work to part is the strained film's, while the metal's surface energy is the unstrained one. The contact angle, the cap on the work of adhesion and any interface energy therefore mix the two, and may be biased where the strain changes the film's area by over 5%, as it does in this cell. The size of that bias wasn't calculated.", "warnings": ["The pair was screened for reactions by a potential with no spin, which can miss this metal's."], "work_of_adhesion_J_per_m2": 0.85, "work_to_part_J_per_m2": 0.85, "work_to_part_before_sides_relax_J_per_m2": 1.03, "work_to_part_by_PET_MAD_J_per_m2": 0.59, "given_back_as_sides_relax_J_per_m2": {"film": 0.08, "ceramic": 0.1}, "contact_angle_degrees": 135, "metal_surface_energy_J_per_m2": 2.91, "ceramic_surface_energy_mean_of_both_faces_J_per_m2": 0.27, "first_layer_above_highest_ceramic_atom_angstrom": 1.98, "first_layer_to_nearest_ceramic_atom": {"Ni–Sb": {"least_angstrom": 2.32, "mean_angstrom": 3.33, "film_atoms": 21, "film_atoms_near_the_least": 7, "near_means_within_angstrom": 0.35}, "Ni–O": {"least_angstrom": 2.07, "mean_angstrom": 3.41, "film_atoms": 21, "film_atoms_near_the_least": 2, "near_means_within_angstrom": 0.35}}, "in_the_top_angstrom_of_a_cell_of_the_bare_face": "2 Sb and 4 O", "area_angstrom2": 133.3, "film_principal_strains": [0.0365, 0.0193], "angle_as_laid_between_film_shortest_in_plane_bond_and_face_shortest_repeat_degrees": 44.5, "k_mesh": [3, 2, 1], "electron_barrier_with_HSE06_edges_eV": 1.27, "ceramic_HSE06_gap_on_its_mesh_eV": 2.91, "barrier_range_over_the_middle_atoms_eV": 0.6, "barrier_definition": "The bulk's HSE06 conduction edge, lined up on the electrostatic potential at the slab's middle atoms, less the slab's r²SCAN+rVV10 Fermi level. The range is the span of those atoms' line-ups. That span is between single sites of a thin, relaxed slab, and isn't the mean's error. In 173 test designs the innermost atoms alone moved the mean by at most about 0.25 eV.", "bulk_HSE06_and_r2SCAN_edges_seconds_on_16_CPUs": 100, "crystals": ["Sb₂O₃ is indexed in Pccn, with a = 4.893 Å, b = 12.367 Å, c = 5.390 Å, as DFT relaxed it. It started from the Crystallography Open Database's entry 9007587, which PET-MAD relaxed first."], "structure_relaxed_by_PET_MAD": {"cell_angstrom": [[0.0, -10.779, 0.0], [12.367, -5.39, 0.0], [0.0, 0.0, 27.302]], "elements": ["Sb", "Sb", "Sb", "Sb", "O", "O", "O", "O", "O", "O", "O", "O", "O", "O", "O", "O", "Sb", "Sb", "Sb", "Sb", "Sb", "Sb", "Sb", "Sb", "O", "O", "O", "O", "O", "O", "O", "O", "O", "O", "O", "O", "Sb", "Sb", "Sb", "Sb", "Sb", "Sb", "Sb", "Sb", "O", "O", "O", "O", "O", "O", "O", "O", "O", "O", "O", "O", "Sb", "Sb", "Sb", "Sb", "Sb", "Sb", "Sb", "Sb", "O", "O", "O", "O", "O", "O", "O", "O", "O", "O", "O", "O", "Sb", "Sb", "Sb", "Sb", "Ni", "Ni", "Ni", "Ni", "Ni", "Ni", "Ni", "Ni", "Ni", "Ni", "Ni", "Ni", "Ni", "Ni", "Ni", "Ni", "Ni", "Ni", "Ni", "Ni", "Ni", "Ni", "Ni", "Ni", "Ni", "Ni", "Ni", "Ni", "Ni", "Ni", "Ni", "Ni", "Ni", "Ni", "Ni", "Ni", "Ni", "Ni", "Ni", "Ni", "Ni", "Ni", "Ni", "Ni", "Ni", "Ni", "Ni", "Ni", "Ni", "Ni", "Ni", "Ni", "Ni", "Ni", "Ni", "Ni", "Ni", "Ni", "Ni", "Ni", "Ni", "Ni", "Ni", "Ni", "Ni", "Ni", "Ni", "Ni", "Ni", "Ni", "Ni", "Ni", "Ni", "Ni", "Ni", "Ni", "Ni", "Ni", "Ni", "Ni", "Ni", "Ni", "Ni", "Ni"], "positions_angstrom": [[1.617, -9.803, 5.501], [1.617, -4.413, 5.501], [4.561, -7.107, 5.5], [4.561, -12.497, 5.5], [0.673, -6.086, 6.047], [0.673, -0.696, 6.047], [5.505, -8.781, 6.046], [5.505, -3.391, 6.046], [3.236, -10.612, 6.309], [3.236, -5.222, 6.309], [2.942, -7.917, 6.309], [2.942, -2.528, 6.309], [5.448, -6.195, 7.04], [5.448, -11.584, 7.04], [0.732, -8.891, 7.042], [0.732, -3.501, 7.042], [4.716, -9.78, 7.525], [4.716, -4.391, 7.525], [1.462, -7.085, 7.527], [1.462, -1.696, 7.527], [7.758, -6.367, 7.855], [7.758, -11.757, 7.855], [10.789, -9.063, 7.853], [10.789, -14.452, 7.853], [6.896, -9.985, 8.401], [6.896, -4.596, 8.401], [11.65, -7.29, 8.399], [11.65, -12.68, 8.399], [9.26, -5.492, 8.916], [9.26, -10.881, 8.916], [9.285, -8.186, 8.913], [9.285, -13.576, 8.913], [11.642, -9.993, 9.392], [11.642, -15.382, 9.392], [6.905, -7.298, 9.393], [6.905, -12.688, 9.393], [10.791, -6.353, 9.948], [10.791, -11.743, 9.948], [7.759, -9.048, 9.948], [7.759, -3.658, 9.948], [1.662, -9.905, 10.362], [1.578, -4.421, 10.37], [4.582, -7.129, 10.334], [4.562, -12.472, 10.434], [0.733, -6.182, 10.886], [0.744, -0.832, 10.983], [5.487, -8.844, 10.958], [5.454, -3.443, 10.931], [3.154, -10.687, 11.451], [3.123, -5.313, 11.362], [3.066, -8.004, 11.36], [3.128, -2.611, 11.542], [5.482, -6.111, 11.834], [5.459, -11.576, 11.988], [0.738, -8.906, 11.851], [0.783, -3.574, 11.992], [4.654, -9.787, 12.521], [4.535, -4.341, 12.456], [1.589, -7.11, 12.434], [1.515, -1.782, 12.581], [7.549, -6.287, 12.514], [7.662, -11.865, 12.906], [10.874, -9.283, 12.983], [11.0, -14.532, 12.518], [6.929, -10.05, 13.358], [6.927, -4.489, 13.196], [11.657, -7.447, 13.394], [11.694, -12.738, 13.145], [9.066, -5.595, 13.929], [9.348, -11.04, 13.755], [9.359, -8.284, 13.908], [9.446, -13.723, 13.811], [11.672, -10.235, 14.606], [11.728, -15.56, 14.012], [6.741, -7.366, 13.934], [7.031, -12.701, 14.628], [10.722, -6.33, 14.793], [10.693, -12.116, 14.735], [7.688, -8.874, 14.774], [7.961, -3.908, 14.796], [11.932, -13.618, 16.741], [13.746, -15.461, 16.808], [15.48, -17.27, 16.807], [4.85, -10.077, 16.777], [6.697, -11.999, 16.482], [8.496, -13.687, 16.942], [10.185, -15.493, 16.84], [12.009, -17.28, 16.834], [13.773, -19.049, 16.787], [15.496, -20.864, 16.8], [4.84, -13.704, 16.764], [6.649, -15.488, 16.775], [8.403, -17.274, 16.799], [10.171, -19.003, 16.735], [11.965, -20.766, 16.542], [13.762, -22.665, 16.774], [15.48, -13.676, 16.828], [4.857, -17.27, 16.817], [6.602, -19.058, 16.851], [8.424, -10.094, 16.788], [10.128, -11.868, 16.981], [11.992, -11.833, 18.404], [13.696, -13.665, 18.396], [15.489, -15.482, 18.417], [4.872, -8.294, 18.426], [6.626, -10.134, 18.384], [8.343, -11.857, 18.433], [10.235, -13.698, 18.476], [11.975, -15.45, 18.407], [13.724, -17.271, 18.42], [15.496, -19.067, 18.416], [4.933, -11.888, 18.342], [6.62, -13.661, 18.401], [8.409, -15.502, 18.453], [10.188, -17.285, 18.434], [11.961, -19.103, 18.384], [13.687, -20.854, 18.361], [15.476, -22.647, 18.42], [4.897, -15.47, 18.403], [6.64, -17.265, 18.419], [8.418, -19.066, 18.429], [10.208, -20.806, 18.4], [11.952, -13.676, 20.068], [13.718, -15.473, 20.068], [15.485, -17.27, 20.068], [4.885, -10.083, 20.068], [6.652, -11.88, 20.068], [8.419, -13.676, 20.068], [10.185, -15.473, 20.068], [11.952, -17.27, 20.068], [13.718, -19.066, 20.068], [15.485, -20.862, 20.068], [4.885, -13.676, 20.068], [6.652, -15.473, 20.068], [8.419, -17.27, 20.068], [10.185, -19.066, 20.068], [11.952, -20.862, 20.068], [13.718, -22.659, 20.068], [15.485, -13.676, 20.068], [4.885, -17.27, 20.068], [6.652, -19.066, 20.068], [8.419, -10.083, 20.068], [10.185, -11.88, 20.068], [11.952, -11.88, 21.802], [13.718, -13.676, 21.802], [15.485, -15.473, 21.802], [4.885, -8.287, 21.802], [6.652, -10.083, 21.802], [8.419, -11.88, 21.802], [10.185, -13.676, 21.802], [11.952, -15.473, 21.802], [13.718, -17.269, 21.802], [15.485, -19.066, 21.802], [4.885, -11.88, 21.802], [6.652, -13.676, 21.802], [8.419, -15.473, 21.802], [10.185, -17.269, 21.802], [11.952, -19.066, 21.802], [13.718, -20.862, 21.802], [15.485, -22.659, 21.802], [4.885, -15.473, 21.802], [6.652, -17.269, 21.802], [8.419, -19.066, 21.802], [10.185, -20.862, 21.802]]}, "structure_relaxed_by_DFT": {"cell_angstrom": [[0.0, -10.779, 0.0], [12.367, -5.39, 0.0], [0.0, 0.0, 27.302]], "elements": ["Sb", "Sb", "Sb", "Sb", "O", "O", "O", "O", "O", "O", "O", "O", "O", "O", "O", "O", "Sb", "Sb", "Sb", "Sb", "Sb", "Sb", "Sb", "Sb", "O", "O", "O", "O", "O", "O", "O", "O", "O", "O", "O", "O", "Sb", "Sb", "Sb", "Sb", "Sb", "Sb", "Sb", "Sb", "O", "O", "O", "O", "O", "O", "O", "O", "O", "O", "O", "O", "Sb", "Sb", "Sb", "Sb", "Sb", "Sb", "Sb", "Sb", "O", "O", "O", "O", "O", "O", "O", "O", "O", "O", "O", "O", "Sb", "Sb", "Sb", "Sb", "Ni", "Ni", "Ni", "Ni", "Ni", "Ni", "Ni", "Ni", "Ni", "Ni", "Ni", "Ni", "Ni", "Ni", "Ni", "Ni", "Ni", "Ni", "Ni", "Ni", "Ni", "Ni", "Ni", "Ni", "Ni", "Ni", "Ni", "Ni", "Ni", "Ni", "Ni", "Ni", "Ni", "Ni", "Ni", "Ni", "Ni", "Ni", "Ni", "Ni", "Ni", "Ni", "Ni", "Ni", "Ni", "Ni", "Ni", "Ni", "Ni", "Ni", "Ni", "Ni", "Ni", "Ni", "Ni", "Ni", "Ni", "Ni", "Ni", "Ni", "Ni", "Ni", "Ni", "Ni", "Ni", "Ni", "Ni", "Ni", "Ni", "Ni", "Ni", "Ni", "Ni", "Ni", "Ni", "Ni", "Ni", "Ni", "Ni", "Ni", "Ni", "Ni", "Ni", "Ni"], "positions_angstrom": [[1.617, -9.803, 5.501], [1.617, -4.413, 5.501], [4.561, -7.107, 5.5], [4.561, -12.497, 5.5], [0.673, -6.086, 6.047], [0.673, -0.696, 6.047], [5.505, -8.781, 6.046], [5.505, -3.391, 6.046], [3.236, -10.612, 6.309], [3.236, -5.222, 6.309], [2.942, -7.917, 6.309], [2.942, -2.528, 6.309], [5.448, -6.195, 7.04], [5.448, -11.584, 7.04], [0.732, -8.891, 7.042], [0.732, -3.501, 7.042], [4.716, -9.78, 7.525], [4.716, -4.391, 7.525], [1.462, -7.085, 7.527], [1.462, -1.696, 7.527], [7.758, -6.367, 7.855], [7.758, -11.757, 7.855], [10.789, -9.063, 7.853], [10.789, -14.452, 7.853], [6.896, -9.985, 8.401], [6.896, -4.596, 8.401], [11.65, -7.29, 8.399], [11.65, -12.68, 8.399], [9.26, -5.492, 8.916], [9.26, -10.881, 8.916], [9.285, -8.186, 8.913], [9.285, -13.576, 8.913], [11.642, -9.993, 9.392], [11.642, -15.382, 9.392], [6.905, -7.298, 9.393], [6.905, -12.688, 9.393], [10.791, -6.353, 9.948], [10.791, -11.743, 9.948], [7.759, -9.048, 9.948], [7.759, -3.658, 9.948], [1.621, -9.859, 10.371], [1.588, -4.385, 10.423], [4.573, -7.128, 10.35], [4.519, -12.449, 10.456], [0.736, -6.15, 10.927], [0.716, -0.788, 10.975], [5.456, -8.846, 10.962], [5.418, -3.414, 10.937], [3.108, -10.648, 11.462], [3.116, -5.283, 11.413], [3.076, -7.965, 11.427], [3.05, -2.574, 11.499], [5.501, -6.095, 11.813], [5.372, -11.568, 12.042], [0.719, -8.859, 11.861], [0.747, -3.53, 12.02], [4.593, -9.736, 12.538], [4.586, -4.357, 12.471], [1.576, -7.076, 12.475], [1.493, -1.724, 12.575], [7.586, -6.283, 12.514], [7.53, -11.824, 12.803], [10.861, -9.169, 12.878], [10.983, -14.488, 12.522], [6.871, -9.998, 13.301], [6.934, -4.464, 13.127], [11.611, -7.338, 13.322], [11.654, -12.697, 13.158], [9.06, -5.538, 13.902], [9.258, -10.972, 13.552], [9.347, -8.233, 13.895], [9.394, -13.661, 13.746], [11.618, -10.18, 14.454], [11.706, -15.486, 14.023], [6.743, -7.345, 13.909], [6.975, -12.687, 14.532], [10.715, -6.279, 14.779], [10.55, -11.968, 14.622], [7.68, -8.876, 14.737], [7.909, -3.819, 14.738], [11.951, -13.652, 16.758], [13.754, -15.488, 16.758], [15.493, -17.274, 16.769], [4.892, -10.08, 16.751], [6.713, -11.958, 16.463], [8.504, -13.704, 16.925], [10.21, -15.492, 16.842], [11.999, -17.295, 16.826], [13.763, -19.05, 16.764], [15.496, -20.878, 16.771], [4.863, -13.717, 16.746], [6.678, -15.472, 16.759], [8.412, -17.28, 16.795], [10.19, -19.021, 16.746], [11.986, -20.768, 16.478], [13.758, -22.674, 16.752], [15.502, -13.687, 16.776], [4.894, -17.275, 16.766], [6.646, -19.082, 16.858], [8.437, -10.1, 16.771], [10.161, -11.908, 16.91], [12.012, -11.858, 18.386], [13.732, -13.675, 18.38], [15.502, -15.486, 18.381], [4.879, -8.3, 18.406], [6.646, -10.162, 18.382], [8.389, -11.866, 18.427], [10.251, -13.708, 18.473], [11.999, -15.462, 18.41], [13.752, -17.277, 18.406], [15.511, -19.077, 18.384], [4.936, -11.9, 18.336], [6.632, -13.661, 18.393], [8.427, -15.513, 18.45], [10.198, -17.296, 18.434], [11.974, -19.118, 18.387], [13.7, -20.864, 18.346], [15.501, -22.662, 18.385], [4.902, -15.481, 18.387], [6.651, -17.267, 18.41], [8.447, -19.069, 18.43], [10.228, -20.836, 18.388], [11.97, -13.686, 20.104], [13.736, -15.482, 20.104], [15.503, -17.279, 20.104], [4.903, -10.093, 20.104], [6.67, -11.889, 20.104], [8.436, -13.686, 20.104], [10.203, -15.482, 20.104], [11.97, -17.279, 20.104], [13.736, -19.075, 20.104], [15.503, -20.872, 20.104], [4.903, -13.686, 20.104], [6.67, -15.482, 20.104], [8.436, -17.279, 20.104], [10.203, -19.075, 20.104], [11.97, -20.872, 20.104], [13.736, -22.668, 20.104], [15.503, -13.686, 20.104], [4.903, -17.279, 20.104], [6.67, -19.075, 20.104], [8.436, -10.093, 20.104], [10.203, -11.889, 20.104], [11.97, -11.889, 21.837], [13.736, -13.686, 21.837], [15.503, -15.482, 21.837], [4.903, -8.296, 21.837], [6.67, -10.092, 21.837], [8.436, -11.889, 21.837], [10.203, -13.686, 21.837], [11.97, -15.482, 21.837], [13.736, -17.279, 21.837], [15.503, -19.075, 21.837], [4.903, -11.889, 21.837], [6.67, -13.686, 21.837], [8.436, -15.482, 21.837], [10.203, -17.279, 21.837], [11.97, -19.075, 21.837], [13.736, -20.872, 21.837], [15.503, -22.668, 21.837], [4.903, -15.482, 21.837], [6.67, -17.279, 21.837], [8.436, -19.075, 21.837], [10.203, -20.872, 21.837]]}, "notes_on_the_results": {"warnings": ["The ceramic itself would cleave for less than the work of adhesion, at 0.54 J/m²."]}, "run_times": ["search of a film's placings with PET-MAD (164 atoms): 162 s on 16 vCPUs (AMD EPYC).", "r²SCAN+rVV10 relaxation of a slab (164 atoms): 1,452 s on 60 vCPUs (AMD EPYC).", "r²SCAN+rVV10 relaxation of a slab, 4 runs (80 to 84 atoms): 231 to 4,609 s each on 16 vCPUs (AMD EPYC, Intel Xeon).", "r²SCAN+rVV10 levels of a slab (164 atoms): 637 s on 60 vCPUs (AMD EPYC)."]}